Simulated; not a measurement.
{"formula": "Eu2Hf2O7", "space_group": "Fd-3m", "property": "electric field gradients and quadrupole couplings", "method": {"name": "r²SCAN", "program": "dft", "known_error": "In our tests on 74 crystals, none a known magnet or with a U, 83 quadrupole couplings lay typically 10% from the measured ones, but small ones can be far off, and in four salts with nearly degenerate d orbitals Fe's Mössbauer splittings were mostly 1.6 to 3 times too large."}, "notes": ["The gradients are for atoms at rest. Vzz is the tensor's principal value of largest size. A coupling is the size of eQVzz/h, for the isotope's tabulated quadrupole moment Q (Stone, IAEA, INDC(NDS)-0833, 2021). A site's number counts its element's sites in the structure's order.", "Spin–orbit coupling is left out, which can move the gradients at and beside Eu and Hf. In our tests it moved some heavy elements' by next to nothing, and Bi's in Bi₂Se₃ by over half.", "The gradients are those of the magnetic state, whose order, uneven filling of the orbitals or slight distortion can give a site a gradient or an asymmetry that the structure's symmetry forbids. Where it makes a site's atoms differ, the largest is given. An NQR line leaves out the hyperfine field of that order, which would split it.", "The remaining notes are on the crystal's structure and ground state.", "r²SCAN puts Eu's filled 4f levels too high, which narrows the gap of a compound of divalent Eu or closes it, and its volume can be 5% too small. It also binds trivalent Eu too weakly, by about 0.6 eV for each Eu atom beyond its usual error, in our test against measurement.", "Beside the open 4f shell of trivalent Ce, Eu or Yb, the gap in r²SCAN usually opens at the 4f levels, and was 4 to 8 times too narrow in our tests on five oxides.", "r²SCAN can choose the wrong magnetic order, or give one to a crystal that really has none."], "caution": "Some of these results are doubtful; see the notes after them.", "values": {"sites": {"Eu": {"Vzz_1e21_V_per_m2": null}, "Hf": {"Vzz_1e21_V_per_m2": 34.6, "asymmetry": 0.0, "isotope": "177Hf", "quadrupole_coupling_size_MHz": 2820, "highest_NQR_line_MHz": 604}, "O1": {"Vzz_1e21_V_per_m2": 0.0}, "O2": {"Vzz_1e21_V_per_m2": 2.94, "asymmetry": 0.84, "Vzz_axis": "along ⟨100⟩", "isotope": "17O", "quadrupole_coupling_size_MHz": 1.82, "highest_NQR_line_MHz": 0.493}}}, "structure": {"origin_choice": 2, "cell": {"a": 10.567}, "sites": [["Eu", "16c", 0, 0, 0], ["Hf", "16d", 0.5, 0.5, 0.5], ["O", "8a", 0.125, 0.125, 0.125], ["O", "48f", 0.4151, 0.125, 0.125]], "relaxed_in": "r²SCAN", "starting_structure": "a calculated one from the Materials Project"}, "ground_state": {"method": "r²SCAN", "program": "dft", "energy_above_hull_meV_per_atom": 0, "magnetic_order": "ferromagnetic"}, "notes_on_the_results": {"notes": ["In 10²¹ V/m², Vzz comes out as −16.3 (asymmetry 0.00) at Eu. That isn't given as a value, since the f shell isn't half full, and this calculation can't be relied on for which of its orbitals are filled.", "By Löwdin's projections, O2's p orbital along the axis of Vzz holds 1.63 electrons, and the two across it 1.68 each on average. These counts move charge from anions to cations, so they compare only between sites with like neighbours, and to about 0.03 electron. In our tests an imbalance of under 0.2 electron followed the gradient poorly.", "Where the asymmetry is near 1, Vzz's sign and axis say little.", "The remaining notes are on the crystal's structure and ground state.", "Its Eu has a moment of about 6 μB, which marks it as trivalent, or nearly so. The real trivalent ion has no moment in its ground state, since its orbital moment, which is left out here, cancels its spin. r²SCAN also puts its one empty majority-spin 4f level at or just above the Fermi level, which closes any real gap or makes it far too narrow."]}, "run_times": {"this_property": ["r²SCAN single point with electric field gradients (22 atoms, 128 k-points, spin-polarised): 62 s on 4 vCPUs (AMD EPYC).", "r²SCAN single point (22 atoms, 128 k-points, spin-polarised): 90 s on 4 vCPUs (AMD EPYC).", "Together these used 10 vCPU-minutes."]}}